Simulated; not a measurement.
{"formula": "Ba4Bi3CuO12", "space_group": "I4/mmm", "property": "magnetic ground state among collinear orders", "method": {"name": "r²SCAN+U (U = 3 eV on Cu)", "program": "dft", "known_error": "It can choose the wrong order, or give one to a crystal that really has none, and on three antiferromagnets of divalent Cu in our tests, r²SCAN with a U made the strongest coupling 1.3 to 1.9 times the measured one. Its competing phases and elements may have used any of our builds. Put on one zero, their energies agreed within 0.13 meV per atom in nine of ten, but about one magnetic run in fifty ended in another state."}, "notes": ["The moments are spins alone, and a site's is that within a sphere whose radius is about 0.4 of its atom's shortest bond.", "The values with spin–orbit coupling rest on a further run, with no atom moved and the spins started along c. All the others leave it out.", "With a U, an order of the d orbitals can distort a crystal far more than it really does."], "caution": "Some of these results are doubtful; see the notes after them.", "values": {"magnetic_order": "ferromagnetic", "kind_of_order_is_decided_in_this_method": false, "net_moment_μB_per_formula_unit": 0.43, "magnetisation_T": 0.016, "site_moments_μB": {"Cu": 0.51}, "spin_polarisation_at_fermi_level_percent": -40, "with_spin_orbit": {"sizes_of_spin_moments_μB": {"Cu": 0.48}, "net_spin_moment_μB_per_formula_unit": 0.4}, "without_it_on_the_same_k_points": {"sizes_of_spin_moments_μB": {"Cu": 0.5}, "net_spin_moment_μB_per_formula_unit": 0.41}, "list_of_orders_from_another_structure_or_filling": [{"order": "spins opposed in half of the Cu–Cu pairs at 7.36 Å", "energy_meV_per_magnetic_atom": -17.0}, {"order": "parallel spins (0.3 μB on Cu)", "energy_meV_per_magnetic_atom": 0}, {"order": "spins opposed in all of the Cu–Cu pairs at 7.36 Å (0.3 μB on Cu)", "energy_meV_per_magnetic_atom": 47}, {"order": "no moments", "energy_meV_per_magnetic_atom": 55}]}, "structure": {"cell": {"a": 8.529, "c": 8.421}, "sites": [["Ba", "8f", 0.25, 0.25, 0.25], ["Bi", "2a", 0, 0, 0], ["Bi", "4c", 0, 0.5, 0], ["Cu", "2b", 0, 0, 0.5], ["O", "4d", 0, 0.5, 0.25], ["O", "4e", 0, 0, 0.2536], ["O", "8i", 0.2504, 0, 0], ["O", "8j", 0.243, 0.5, 0]], "relaxed_in": "r²SCAN+U (U = 3 eV on Cu)", "starting_structure": "a calculated one from the Alexandria database"}, "ground_state": {"method": "r²SCAN+U", "program": "dft", "energy_above_hull_meV_per_atom": 9}, "notes_on_the_results": {"notes": ["Opposed spins lay about as low or lower in the rougher runs, and that order may not have been relaxed in the structure by which parallel spins then gained, so the kind of order isn't decided.", "By their coarse meshes of k-points, the list's energies can be several meV off.", "The runs in the list of orders had another structure, spin state or filling of the orbitals than the ground state, so their energies don't measure the coupling of its spins.", "The polarisation is averaged over about 0.1 eV, and is negative since it favours the minority spin.", "The crystal's relaxation began in space group Im-3m with 20 atoms in the primitive cell, and didn't keep that symmetry.", "This is the lowest state found from four collinear starts. The list's distances and energies, per Cu, are from rougher runs with fewer k-points, on the structure to which parallel spins first relaxed. With the two compared states relaxed and with the full k-points, the best other state lies 31 meV per Cu higher.", "Parallel spins gain 66 meV per Cu by a distortion that changes the crystal's symmetry, to which an opposed order led, and the comparison allows for that.", "The electrons with a U may settle in several states, and this is the lowest that a search found in this cell. The orbitals with a U have less symmetry than the starting structure, and the atoms were free to follow.", "The crystal comes out as a metal with its U, which suits insulators: a U favours moments, and an order of charges or orbitals that would open a gap can be missed."]}}